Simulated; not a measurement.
{"material": "amorphous Hf₆₇Si₂₈Al₅ oxynitride with 50% N", "nominal_atomic_percent": {"Al": 1.94, "Hf": 25.97, "N": 30.62, "O": 30.62, "Si": 10.85}, "how_its_cells_were_made": "The learned potential PET-MAD-S 1.6 cooled 6 melts of about 98 atoms (starting temperature 4200 to 4500 K) at 93 to 99 K/ps, with its pressure corrected to DFT's, to 45% of their starting temperature, and then to 300 K in a few ps. VASP, in r²SCAN+rVV10 without spin, then relaxed each glass's atoms and volume at 0 K. Springs kept the hot anions from pairing. So fast a quench leaves more disorder than a real glass has, and the composition may really crystallise or unmix.", "cell": "Number 5 of 6. One cell's values scatter about the glass's.", "atoms_in_the_cell": {"Al": 2, "Hf": 25, "N": 30, "O": 30, "Si": 11}, "structure": {"method": "A learned potential's quench, last relaxed in r²SCAN+rVV10 by our DFT code.", "cubic_cell_side_angstrom": 10.639, "positions_angstrom": {"Al": [[3.37, 0.21, 7.12], [9.27, 9.73, 1.52]], "Hf": [[8.58, 1.68, 4.11], [3.7, 1.71, 10.35], [9.99, 6.28, 5.1], [3.04, 8.84, 1.18], [1.23, 2.2, 4.73], [8.08, 8.57, 3.92], [0.85, 6.9, 2.24], [0.79, 1.6, 1.01], [2.38, 5.44, 5.52], [8.54, 8.99, 7.13], [4.64, 3.03, 5.18], [2.16, 2.87, 8.0], [4.82, 5.03, 7.93], [7.32, 7.68, 0.11], [0.24, 4.48, 10.01], [6.55, 10.61, 1.15], [7.59, 5.29, 2.9], [0.14, 8.99, 9.76], [2.64, 3.88, 2.31], [7.43, 3.83, 6.51], [6.19, 6.72, 5.57], [3.79, 0.48, 3.0], [6.17, 0.04, 5.79], [0.52, 9.35, 4.45], [9.0, 1.48, 8.08]], "N": [[6.9, 8.6, 5.9], [7.95, 6.48, 4.56], [5.63, 4.68, 5.85], [6.83, 5.72, 7.67], [3.33, 4.02, 6.67], [4.76, 10.01, 4.5], [6.89, 2.98, 0.53], [2.63, 0.74, 1.22], [0.07, 3.08, 8.21], [1.08, 5.02, 1.29], [3.13, 2.26, 3.87], [4.66, 3.47, 9.24], [9.81, 3.27, 0.76], [0.74, 4.15, 5.45], [7.39, 0.14, 7.59], [2.41, 9.48, 3.45], [9.73, 8.34, 5.61], [9.25, 5.16, 6.82], [9.99, 8.79, 2.94], [4.87, 9.64, 7.93], [3.15, 7.03, 2.07], [8.46, 0.93, 1.91], [9.84, 5.61, 2.98], [0.78, 2.86, 2.76], [3.64, 6.85, 8.0], [9.2, 2.52, 6.04], [3.44, 4.97, 3.8], [5.64, 1.07, 9.83], [7.44, 8.91, 1.89], [7.33, 2.89, 8.25]], "O": [[4.62, 1.35, 6.44], [10.53, 0.67, 4.39], [3.23, 8.82, 9.84], [2.6, 9.49, 6.14], [5.6, 1.44, 2.36], [7.78, 10.53, 4.46], [9.26, 8.41, 0.15], [8.73, 1.41, 9.99], [1.13, 8.33, 0.86], [9.2, 5.38, 9.51], [1.24, 6.53, 6.75], [4.79, 9.78, 1.59], [1.15, 6.99, 4.26], [0.94, 7.33, 9.11], [6.95, 9.62, 9.97], [1.95, 1.49, 6.48], [8.55, 7.55, 8.47], [10.0, 10.17, 8.21], [10.6, 10.53, 0.5], [5.71, 6.55, 3.44], [2.89, 1.01, 8.68], [4.24, 3.27, 1.23], [8.68, 3.45, 3.09], [1.78, 2.75, 10.27], [5.55, 7.5, 9.74], [6.7, 2.16, 5.13], [1.91, 4.97, 8.82], [7.39, 6.02, 1.13], [6.03, 3.9, 3.08], [3.85, 7.37, 4.86]], "Si": [[1.97, 6.51, 8.2], [4.37, 8.21, 8.83], [8.46, 2.23, 0.74], [5.75, 2.98, 1.81], [4.08, 6.5, 3.34], [6.2, 2.72, 9.51], [3.43, 9.04, 4.79], [6.16, 10.45, 8.76], [10.29, 4.11, 2.24], [8.44, 5.92, 8.18], [10.23, 3.75, 6.69]]}}, "density": {"method": "The volume that VASP's r²SCAN+rVV10 gave after the learned potential's quench.", "known_error": "It was 4% from the measured density (root mean square) in 45 oxide glasses and dense films.", "g_per_cm3": 7.89}, "thermal_conductivity": {"method": "Calculated by the harmonic theory of Allen and Feldman, in r²SCAN+rVV10 without spin, by our plane-wave PAW DFT code. That relaxed the cell's atoms again at its volume, to 0.003 eV/Å, and found its force constants by perturbation theory, at 500 eV and Γ. They were interpolated to 4×4×4 wavevectors, with the long-ranged forces of the Born charges. A mode's diffusivity sums its couplings to the others by the heat flux, and we gave that sum's delta function a Gaussian's standard deviation of 1.3 meV, which is four spacings of the lower half of the modes. The modes have Bose–Einstein statistics, and the structure is frozen at every temperature. Anharmonicity, the long free paths of sound waves, any electrons' heat and a film's interfaces are left out.", "known_error": "It usually reads low, and it failed its check on films. For about 55 bulk oxide glasses at room temperature, it gave a median 0.8 of the measured value, and 0.65 to 1.1 for eight in ten. About a quarter of those were measured as diffusivities, which we multiplied by our own heat capacities. For 19 oxide and nitride films the median was 0.8 too, but that range was 0.5 to 1.6, and it predicted the changes between one laboratory's films no better than assuming none. In–Zn and In–Ga–Zn oxides read 0.45 to 0.75, and no oxide of Hf or Zr could be checked. Other temperatures are nearly unchecked, and the cold values can be much lower still, as Si₃N₄'s was at 100 K.", "cautions": ["Some of these results are doubtful; see the notes after them."], "at_300_k_w_per_m_k": 0.71, "along_x_y_and_z_at_300_k_w_per_m_k": [0.777, 0.714, 0.639], "by_temperature_w_per_m_k": {"100 K": 0.338, "150 K": 0.464, "200 K": 0.568, "250 K": 0.649, "300 K": 0.71, "400 K": 0.791, "500 K": 0.839, "600 K": 0.869}, "notes_on_the_results": {"cautions": ["In this cell, some interpolated modes away from Γ are imaginary, and are left out."]}}, "dielectric_response": {"method": "Perturbation theory in r²SCAN+rVV10 by our DFT code, on a shifted 2×2×2 mesh, with the ions' part from the harmonic modes at Γ. One soft mode can dominate that part in a cell.", "known_error": "These weren't themselves checked against measurements. In 356 oxide cells both constants were a median 2% above those of a method in VASP, whose static constant erred by about 25% against measured oxides. That one was 1.6 to 1.8 times too high for five of nine films with much La or Zr, and only 0.4 to 0.6 of the four highest measured constants, those of Nb₂O₅, SrTa₂O₆, LaLuO₃ and a bismuth borate.", "electronic_dielectric_constant": 5.1, "static_dielectric_constant": 18.9, "mean_born_charges_e": {"Al": 3.04, "Hf": 4.75, "N": -2.96, "O": -2.46, "Si": 3.42}}, "run_times": ["r²SCAN+rVV10 relaxation, perturbation theory with a field and Allen–Feldman sums in our DFT code (98 atoms): 760 s on 16 vCPUs (AMD EPYC)."]}